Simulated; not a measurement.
{"formula": "La2Au2Zn15", "space_group": "R-3m", "property": "Mössbauer parameters", "of": {"nucleus": "197Au"}, "method": {"name": "r²SCAN", "program": "dft", "known_error": "Those of linear gold(I) were 11 to 38% too small, and those of square-planar gold(III) up to 1.9 mm/s off, most of all where the measured one is near zero."}, "notes": ["Spin–orbit coupling is left out, which can move the gradients at and beside Au. In our tests it moved some heavy elements' by next to nothing, and Bi's in Bi₂Se₃ by over half.", "The line was fitted to shifts from −1.47 to +2.45 mm/s, so one outside that range may be further off."], "values": {"sites": {"Au": {"isomer_shift_mm_per_s": null, "quadrupole_splitting_mm_per_s": 0.25, "Vzz_1e21_V_per_m2": 2.37, "asymmetry": 0, "Vzz_axis": "along c (towards a neighbouring Au)"}}}, "structure": {"cell": {"a": 9.074, "c": 13.306}, "sites": [["La", "6c", 0, 0, 0.3412], ["Au", "6c", 0, 0, 0.1096], ["Zn", "9d", 0.5, 0, 0.5], ["Zn", "18f", 0.2883, 0, 0], ["Zn", "18h", 0.1634, 0.8366, 0.4897]], "relaxed_in": "r²SCAN", "starting_structure": "a calculated one from the Alexandria database"}, "ground_state": {"method": "r²SCAN", "program": "dft", "energy_above_hull_meV_per_atom": 13, "magnetic_order": "none"}, "notes_on_the_results": {"notes": ["The parameters are for atoms at rest. Velocities are for the γ ray of 77.3 keV. The splitting has the sign of eQVzz, for the ground level's tabulated quadrupole moment Q of +547 mb (Stone, IAEA, INDC(NDS)-0833, 2021).", "At Au the isomer shift comes out as +2.50 mm/s.", "By Löwdin's projections in the DFT code, Au's d orbitals hold 9.74 electrons, and dxy + dx²−y² − (dxz + dyz)/2 − dz² is +0.01, with z along the axis of Vzz. These counts move charge from anions to cations, so they compare only between sites with like neighbours, and to about 0.03 electron. A positive imbalance makes Vzz more positive, but uneven p orbitals, which aren't counted, often outweigh it.", "The isomer shift is against a source in Pt, from the density at the nucleus by a straight line that is fitted to the measured shifts of 12 sites. It misses those by nearly a fifth of their range, so the shift isn't given as a value."]}, "run_times": {"this_property": ["r²SCAN single point with electric field gradients (19 atoms, 720 k-points): 61 s on 4 vCPUs (Intel Xeon).", "r²SCAN single point with electric field gradients on a coarser k-mesh as a check (19 atoms, 7×7×7 k-mesh): 94 s on 4 vCPUs (Intel Xeon).", "r²SCAN single point (19 atoms, 7×7×7 k-mesh): 24 s on 16 vCPUs (AMD EPYC).", "Together these used 17 vCPU-minutes."]}}